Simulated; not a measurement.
{"formula": "Cu12ZnAl3", "space_group": "P4/mmm", "property": "Bader charges", "method": {"name": "r²SCAN, with Bader's analysis of the density", "program": "our DFT code", "known_error": "In our tests on over 100 crystals, our DFT code's and VASP's mean charges of an element differed by 0.01 e in the median, and by about 0.3 e at most, in perchlorates, where our DFT code's match a calculation with all the electrons."}, "notes": ["Sites are numbered by element in the order of the structure's list, and are given only where an element's atoms differ by 0.05 e or more.", "A Bader charge is not an oxidation state: in a salt it's usually smaller, and in an alloy it also counts how the atoms share the space.", "Our own script averages the atoms' charges, and gives any maximum of the density on a bond between two like atoms of a non-metal or metalloid to those atoms.", "Electrons between the atoms, as in an electride, count as an atom's unless the density has a maximum there."], "structure": {"cell": {"a": 3.647, "c": 14.475}, "sites": [["Cu", "1a", 0, 0, 0], ["Cu", "1b", 0, 0, 0.5], ["Cu", "2g", 0, 0, 0.2492], ["Cu", "4i", 0, 0.5, 0.1246], ["Cu", "4i", 0, 0.5, 0.3745], ["Zn", "1c", 0.5, 0.5, 0], ["Al", "1d", 0.5, 0.5, 0.5], ["Al", "2h", 0.5, 0.5, 0.2491]], "relaxed_in": "r²SCAN", "starting_structure": "a calculated one from the Alexandria database"}, "values": {"mean_charges_e": {"Cu": -0.42, "Zn": 0.22, "Al": 1.61}, "charges_of_unlike_sites_e": {"Cu1": -0.08, "Cu2": -0.53, "Cu3": -0.52, "Cu4": -0.32, "Cu5": -0.54}, "mean_basin_volumes_Å3": {"Cu": 13.3, "Zn": 11.7, "Al": 7.2}}, "ground_state": {"method": "r²SCAN", "program": "our DFT code", "energy_above_hull_meV_per_atom": 8, "magnetic_order": "none"}, "run_times": {"this_property": ["Our DFT code, r²SCAN single point with Bader charges (16 atoms, 1,176 k-points): 34 s on 16 vCPUs (Intel Xeon)."]}}